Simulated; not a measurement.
{"formula": "Nb2GaN", "space_group": "P6_3/mmc", "property": "relaxed structure and formation energy", "method": {"name": "r²SCAN", "program": "dft", "known_error": "On compounds other than oxides and halides in our tests, it missed measured formation enthalpies by 0.06 eV per atom and volumes by 1.6% on average. Its competing phases and elements may have used any of our builds. Put on one zero, their energies agreed within 0.13 meV per atom in nine of ten, but about one magnetic run in fifty ended in another state."}, "notes": ["A learned potential took the relaxation's first steps, and DFT finished it. No distortion of lower symmetry was looked for, except any that an order of spins or orbitals brings, so the crystal may be unstable against one.", "The hull is built from a list of measured and predicted phases of these elements, in the same method. Most of those were relaxed by a learned potential and then loosely by DFT, which in a few left the potential's cell as it was.", "In our tests the cohesive energies of 22 transition metals missed by 0.4 eV per atom on average, and a compound carries its elements' errors in proportion.", "The states at the Fermi level are averaged over about 0.1 eV.", "The formation energy is relative to bcc Nb, α-Ga and N₂ molecules.", "Our list of phases has no other structure of this formula, so none was compared."], "structure": {"cell": {"a": 2.984, "c": 14.337}, "sites": [["Nb", "4f", "1/3", "2/3", 0.5953], ["Ga", "2c", "1/3", "2/3", 0.25], ["N", "2a", 0, 0, 0]], "relaxed_in": "r²SCAN", "before_relaxation": {"source": "a calculated one from the Open Quantum Materials Database", "space_group": "P6_3/mmc", "cell": {"a": 3.009, "c": 14.305}, "sites": [["Nb", "4f", "1/3", "2/3", 0.5954], ["Ga", "2c", "1/3", "2/3", 0.25], ["N", "2a", 0, 0, 0]]}}, "values": {"formation_energy_eV_per_atom": -0.805, "energy_above_hull_meV_per_atom": 82, "cohesive_energy_eV_per_atom": 5.93, "band_gap_eV": 0.0, "states_at_fermi_level_per_eV_per_atom": 0.28, "unenhanced_sommerfeld_coefficient_mJ_per_K2_per_mol_of_atoms": 0.65, "density_g_per_cm3": 8.1, "volume_Å3_per_atom": 13.82, "magnetic_order": "none", "dimensions_of_bonding": 3, "is_polar": false, "nearest_neighbours_Å": {"Nb–N": 2.2, "Nb–Ga": 2.81}, "neighbours": {"Nb": "3 N at 2.20 Å, 3 Ga at 2.81 Å and 9 Nb (6 at 2.98 and 3 at 3.23 Å)", "Ga": "6 Nb at 2.81 Å and 6 Ga at 2.98 Å [anticuboctahedron]", "N": "6 Nb at 2.20 Å [NNb₆ octahedron, angles 85 to 95°]"}, "lowest_mixture_of_other_formulas": [{"formula": "NbN", "space_group": "P-62m", "share_of_atoms": 0.454, "formation_energy_eV_per_atom": -1.338, "structure_is_by_analogy": true}, {"formula": "Nb10Ga6N", "space_group": "P-31m", "share_of_atoms": 0.391, "formation_energy_eV_per_atom": -0.571, "structure_is_by_analogy": true}, {"formula": "Nb5Ga13", "space_group": "Cmmm", "share_of_atoms": 0.155, "formation_energy_eV_per_atom": -0.363, "structure_is_from": "the Materials Project"}], "energy_above_that_mixture_meV_per_atom": 82}, "notes_on_the_results": {"notes": ["Through its 3 N, Nb shares edges with 3 Nb, and corners with 9 Nb (Nb–N–Nb 85 to 180°). That count leaves out Ga.", "The relaxed crystal is itself among the listed phases, one built by analogy with a form of V₂GaN.", "No lower state came from starting with parallel spins.", "It has no gap, as the valence and conduction bands overlap, by at least 0.66 eV."]}, "run_times": {"relaxation_and_ground_state": ["The learned potential PET-MAD, first guess at the structure, which DFT may not use (8 atoms): 17 s on 4 vCPUs (AMD EPYC).", "r²SCAN single point, 5 runs (8 atoms): from 7 s (432 k-points, light settings) to 14 s (1,156 k-points) on 4 vCPUs (AMD EPYC), summing to 51 s.", "r²SCAN relaxation (8 atoms, 432 k-points, 6 steps): 13 s on 4 vCPUs (AMD EPYC).", "r²SCAN relaxation (8 atoms, 1,156 k-points, 4 steps): 9 s on 16 vCPUs (AMD EPYC).", "r²SCAN single point with band energies, 3 runs (8 atoms, 507 k-points): from 7 s (bands at 10 k-points) to 14 s (bands at 174 k-points) on 4 vCPUs (AMD EPYC), summing to 30 s.", "r²SCAN single point with band energies (8 atoms, 507 k-points, bands at 477 k-points): 8 s on 16 vCPUs (AMD EPYC).", "Together these used 12 vCPU-minutes."]}}